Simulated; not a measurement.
{"formula": "Mg3Rh2PtZn3", "space_group": "P-62m", "property": "relaxed structure and formation energy", "method": {"name": "r²SCAN", "program": "dft", "known_error": "On alloys and other crystals with few anions or none in our tests, it missed measured formation enthalpies by 0.05 eV per atom and volumes by 1.5% on average. Its competing phases and elements may have used any of our builds. Put on one zero, their energies agreed within 0.13 meV per atom in nine of ten, but about one magnetic run in fifty ended in another state."}, "notes": ["A learned potential took the relaxation's first steps, and DFT finished it. No distortion of lower symmetry was looked for, except any that an order of spins or orbitals brings, so the crystal may be unstable against one.", "The values with spin–orbit coupling rest on a further run, with no atom moved. All the others leave it out.", "The hull is built from a list of measured and predicted phases of these elements, in the same method. Most of those were relaxed by a learned potential and then loosely by DFT, which in a few left the potential's cell as it was.", "In our tests the cohesive energies of 22 transition metals missed by 0.4 eV per atom on average, and a compound carries its elements' errors in proportion.", "The states at the Fermi level are averaged over about 0.1 eV.", "The formation energy is relative to hcp Mg, fcc Rh, fcc Pt and hcp Zn.", "Our list of phases has no other structure of this formula, so none was compared."], "structure": {"cell": {"a": 7.369, "c": 2.914}, "sites": [["Mg", "3f", 0.2945, 0, 0], ["Rh", "2c", "1/3", "2/3", 0], ["Pt", "1b", 0, 0, 0.5], ["Zn", "3g", 0.6151, 0, 0.5]], "relaxed_in": "r²SCAN", "before_relaxation": {"source": "a calculated one from the Alexandria database", "space_group": "P-62m", "cell": {"a": 7.455, "c": 2.939}, "sites": [["Mg", "3f", 0.2949, 0, 0], ["Rh", "2c", "1/3", "2/3", 0], ["Pt", "1b", 0, 0, 0.5], ["Zn", "3g", 0.6154, 0, 0.5]]}}, "values": {"formation_energy_eV_per_atom": -0.437, "energy_above_hull_meV_per_atom": 111, "cohesive_energy_eV_per_atom": 3.34, "band_gap_eV": 0.0, "states_at_fermi_level_per_eV_per_atom": 0.31, "unenhanced_sommerfeld_coefficient_mJ_per_K2_per_mol_of_atoms": 0.74, "density_g_per_cm3": 8.12, "volume_Å3_per_atom": 15.23, "magnetic_order": "none", "formation_energy_with_spin_orbit_eV_per_atom": -0.427, "band_gap_with_spin_orbit_eV": 0.0, "states_at_fermi_level_with_spin_orbit_per_eV_per_atom": 0.33, "dimensions_of_bonding": 3, "is_polar": false, "nearest_neighbours_Å": {"Mg–Pt": 2.61, "Mg–Rh": 2.61, "Rh–Zn": 2.71}, "neighbours": {"Mg": "2 Rh at 2.61 Å, 2 Pt at 2.61 Å, 6 Zn (2 at 2.78 and 4 at 2.95 Å) and 2 Mg at 2.91 Å [anticuboctahedron]", "Rh": "3 Mg at 2.61 Å, 6 Zn at 2.71 Å and 2 Rh at 2.91 Å", "Pt": "6 Mg at 2.61 Å, 3 Zn at 2.84 Å and 2 Pt at 2.91 Å", "Zn": "4 Rh at 2.71 Å, 6 Mg (2 at 2.78 and 4 at 2.95 Å), 1 Pt at 2.84 Å and 2 Zn at 2.91 Å"}, "lowest_mixture_of_other_formulas": [{"formula": "Mg2RhPt", "space_group": "Fm-3m", "share_of_atoms": 0.364, "formation_energy_eV_per_atom": -0.736, "structure_is_from": "the Materials Project"}, {"formula": "Mg2RhZn3", "space_group": "R-3m", "share_of_atoms": 0.364, "formation_energy_eV_per_atom": -0.399, "structure_is_from": "Alexandria"}, {"formula": "Rh2Zn5", "space_group": "Pbam", "share_of_atoms": 0.212, "formation_energy_eV_per_atom": -0.411, "structure_is_by_analogy": true}, {"formula": "Mg3RhPt2", "space_group": "P-3m1", "share_of_atoms": 0.061, "formation_energy_eV_per_atom": -0.799, "structure_is_by_analogy": true}], "energy_above_that_mixture_meV_per_atom": 111}, "notes_on_the_results": {"notes": ["No lower state came from starting with parallel or opposed spins."]}, "run_times": {"relaxation_and_ground_state": ["The learned potential PET-MAD, first guess at the structure, which DFT may not use (9 atoms): 13 s on 4 vCPUs (AMD EPYC).", "r²SCAN single point, 10 runs: from 10 s (9 atoms, 300 k-points, light settings) to 56 s (18 atoms, 150 k-points, spin-polarised, light settings) on 4 vCPUs (Intel Xeon), summing to 4.0 min.", "r²SCAN single point (18 atoms, 216 k-points, spin-polarised, light settings): 16 s on 16 vCPUs (AMD EPYC).", "r²SCAN relaxation (9 atoms, 325 k-points, 5 steps): 33 s on 4 vCPUs (Intel Xeon).", "r²SCAN single point with band energies (9 atoms, 378 k-points, bands at 156 k-points): 46 s on 4 vCPUs (Intel Xeon).", "r²SCAN single point with density of states (9 atoms, 160 k-points, 1,280-point k-mesh for the density of states): 25 s on 4 vCPUs (Intel Xeon).", "r²SCAN+SOC single point with density of states (9 atoms, 160 k-points, 1,280-point k-mesh for the density of states): 17 s on 16 vCPUs (AMD EPYC).", "Together these used 32 vCPU-minutes."]}}